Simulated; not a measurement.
{"formula": "C14H13PS", "space_group": "P2_1", "property": "effective masses", "method": {"name": "r²SCAN+rVV10 without spin–orbit coupling or phonons, as the bare bands' conductivity masses, averaged over each edge's carriers at 300 K", "program": "The DFT code and BoltzTraP2 26.3.1"}, "notes": ["A carrier's mass is the harmonic mean over directions.", "The distance to the next band is the least at one k-point, among the states within 0.1 eV of the edge.", "Values are capped at 50 mₑ. A heavier mass is only rough, and the interpolation's noise can make it far too light.", "Coordinates of k are in the reciprocal axes of the conventional cell.", "The remaining notes are on the crystal's structure and ground state.", "In a crystal of molecules, the gap in r²SCAN+rVV10 was typically 35 to 45% narrower than by G₀W₀ in our tests."], "structure": {"cell": {"a": 8.244, "b": 9.033, "c": 8.739, "beta": 115.53}, "sites": [["C", "2a", 0.0195, 0, 0.2711], ["C", "2a", 0.0309, 0.0043, 0.9361], ["C", "2a", 0.0394, 0.0934, 0.4049], ["C", "2a", 0.0771, 0.5811, 0.5185], ["C", "2a", 0.1162, 0.3929, 0.7845], ["C", "2a", 0.1534, 0.9187, 0.8754], ["C", "2a", 0.2125, 0.4751, 0.5744], ["C", "2a", 0.2317, 0.3809, 0.7074], ["C", "2a", 0.2598, 0.8103, 0.0136], ["C", "2a", 0.2734, 0.8457, 0.1748], ["C", "2a", 0.3386, 0.6806, -0.0077], ["C", "2a", 0.3629, 0.7536, 0.3137], ["C", "2a", 0.4228, 0.5856, 0.1295], ["C", "2a", 0.4359, 0.6218, 0.2895], ["H", "2a", -0.0116, 0.1125, 0.8775], ["H", "2a", 0.0621, 0.6555, 0.4159], ["H", "2a", 0.0891, 0.4386, 0.0881], ["H", "2a", 0.0746, 0.8618, 0.7559], ["H", "2a", 0.1369, 0.3217, 0.8915], ["H", "2a", 0.1445, 0.1765, 0.4464], ["H", "2a", 0.2436, 0.9953, 0.8524], ["H", "2a", 0.3038, 0.4656, 0.5153], ["H", "2a", 0.3381, 0.2992, 0.7524], ["H", "2a", 0.3315, 0.6521, 0.869], ["H", "2a", 0.3745, 0.7819, 0.4387], ["H", "2a", 0.4758, 0.4808, 0.1106], ["H", "2a", 0.5038, 0.5481, 0.3962], ["P", "2a", 0.1638, 0.0205, 0.1647], ["S", "2a", 0.3233, 0.1934, 0.2386]], "relaxed_in": "r²SCAN+rVV10", "starting_structure": "a measured one from the Crystallography Open Database"}, "values": {"electron_mass_mₑ": 3.6, "electron_masses_by_direction_mₑ": {"at 7° from a": 2.6, "along b": 4.1, "at 7° from the normal to the ab plane": 4.7}, "electron_density_of_states_mass_mₑ": 3.5, "effective_density_of_conduction_states_at_300_K_per_cm3": 1.6e+20, "conduction_bottom_at": "Γ", "distance_to_the_next_conduction_band_eV": 0.02, "hole_mass_mₑ": 13, "hole_masses_by_direction_mₑ": {"along b": 6.3, "at 7° from a": 16, "at 7° from the normal to the ab plane": "over 50"}, "hole_density_of_states_mass_mₑ": 15, "effective_density_of_valence_states_at_300_K_per_cm3": 1.5e+21, "valence_top_at": "near k = (0.04, 0.22, −0.09)", "distance_to_the_next_valence_band_eV": 0.0}, "ground_state": {"method": "r²SCAN+rVV10", "program": "dft", "energy_above_hull_meV_per_atom": 120, "magnetic_order": "none"}, "notes_on_the_results": {"notes": ["The valence band comes within 0.02 eV of its top at Γ too.", "Holes, whose edge lies at a point near k = (0.04, 0.22, −0.09): 6.35 mₑ along b, 16.4 at 7° from a and 60 at 7° from the normal to the ab plane, with a harmonic mean of 12.7. Their band comes within 0.02 eV of that edge at Γ, where the gap counts as direct. Their density-of-states mass, with all bands and valleys, is 15.0 mₑ. At the edge's own wavevector, the next band lies 0.10 eV lower. Among the states within 0.1 eV of the edge, that vertical distance falls to zero."], "on_the_method": {"known_error": "We have no test on crystals of molecules or on bands as narrow as its electrons' and holes', whose masses depend strongly on the functional, and whose real carriers often hop as small polarons."}}, "run_times": {"this_property": ["r²SCAN+rVV10 single point with band energies, 7 runs (58 atoms, 16 k-points): from 7 s (bands at 1 k-point) to 2.5 min (bands at 320 k-points) on 16 vCPUs, summing to 7.3 min.", "BoltzTraP2, band interpolation and Boltzmann transport (58 atoms, 8 bands, 440 irreducible k-points): 11 s on 4 vCPUs (Intel Xeon).", "Together these used 2.0 vCPU-hours."]}}